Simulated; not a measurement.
{"formula": "CsCrO3Cl", "space_group": "Pnma", "property": "lattice thermal conductivity", "of": {"temperature_K": 600}, "method": {"name": "the phonons' Boltzmann equation with three-phonon, four-phonon and isotope scattering, and wave-like tunnelling between branches, on forces from r²SCAN", "program": "The DFT code, phono3py 4.13 and FourPhonon 1.3, with our own scripts for the force constants", "known_error": "In our tests near 300 K, some in PBEsol, crystals that were too anharmonic for this method or had imaginary modes came out at 0.3 to 4 times the measured value."}, "notes": ["The crystal is taken as perfectly ordered, and any mixing of its elements on one kind of site, as in a solid solution, would usually lower the conductivity, and greatly if their masses differ widely.", "An element's sites are numbered in the order in which the structure lists them.", "Wavevectors q are in the reciprocal axes of the conventional cell.", "The remaining notes are on the crystal's structure and ground state.", "In a chromate or an alkali metal's vanadate, the gap in r²SCAN can be too wide, as four were by 15 to 23% in our tests."], "caution": "Some of these results are doubtful; see the notes after them.", "values": {"conductivity_W_per_m_K": null}, "structure": {"cell": {"a": 9.88, "b": 6.018, "c": 8.779}, "sites": [["Cs", "4c", 0.2086, 0.25, 0.1171], ["Cr", "4c", 0.0166, 0.25, 0.7363], ["Cl", "4c", 0.1084, 0.25, 0.5101], ["O", "4c", 0.3558, 0.25, 0.7834], ["O", "8d", 0.0643, 0.0312, 0.8249]], "relaxed_in": "r²SCAN", "starting_structure": "a calculated one from the Materials Project"}, "ground_state": {"method": "r²SCAN", "program": "dft", "energy_above_hull_meV_per_atom": 0, "magnetic_order": "none"}, "notes_on_the_results": {"notes": ["The conductivity isn't settled, since the calculation gives its phonons a mean width of 39.3% of their frequencies, counting none as over 100%, which is too wide for the method, whose limit is 8%. That width may be the method's error, since the crystal has stiff bonds, with phonons up to 1032 cm⁻¹, and where such bonds swing, as in a molecular ion, this method can overstate four-phonon scattering. Without four-phonon scattering, whose calculated rates are unsure once they are so high, the mean width would be 7.7%. The fitted force constants give no imaginary phonon.", "The solution itself came to 0.56 W/(m K), as a mean over directions. That and the figures below may be far off, and count as no values. In our tests, crystals that were too anharmonic mostly came out at 0.4 to 0.9 times their measured conductivities, but CuI at 4 times. The force constants were fitted to the forces in 58 randomly displaced supercells, with Born charges found by perturbation theory with r²SCAN.", "By direction, the solution came to 0.61 W/(m K) along a, 0.67 along b and 0.40 along c.", "The heat capacity is 1.75 MJ/(m³ K). In displacements as large as classical thermal motion's, the cubic forces are 23% of the harmonic ones. The strongest bonds set that figure, which says little of a loosely held atom. Over all the modes, most of which carry little heat, the phonons' widths are on average 39.3% of their frequencies, and would be 7.7% without four-phonon scattering. Four-phonon collisions make 44% of the scattering of those that carry the heat.", "Half of the heat is carried by phonons below 26 cm⁻¹, and nine tenths below 83, in a spectrum that reaches 1032 and whose widest gap runs from 483 to 973. Half is carried by free paths of over 1.5 nm, in modes that hold 0.79% of the heat capacity. Half is carried by phonons that are faster than 1.4 km/s, and half by those that live longer than 0.89 ps. These medians follow whichever modes still carry the heat, so more scattering can raise them.", "By frequency, in steps of 50 cm⁻¹ from zero, the shares of the heat are 82, 10, 0, 0, 1, 0, 1 and 2%, with 4% above 400. By branch, counted from the lowest at each wavevector, the first 6 carry 20, 24, 25, 3, 3 and 1%, and the other 66 together 23%.", "These are the 8 modes with the largest shares of the heat on this mesh of 225 wavevectors, each with its number of equivalent wavevectors, its frequency, speed and lifetime, and their joint share: branch 3 at q = (1/5, 0, 0), ×2, 17 cm⁻¹, 2.5 km/s, 4.6 ps, 5.2%; branch 3 at q = (0, 0, 1/5), ×2, 20 cm⁻¹, 2.5 km/s, 2.7 ps, 3.4%; branch 3 at q = (0, 1/9, 0), ×2, 17 cm⁻¹, 2.7 km/s, 2.9 ps, 3.2%; branch 2 at q = (1/5, 1/9, 1/5), ×8, 20 cm⁻¹, 1.6 km/s, 1.9 ps, 2.7%; branch 3 at q = (1/5, 1/9, 1/5), ×8, 30 cm⁻¹, 2.2 km/s, 0.89 ps, 2.5%; branch 2 at q = (0, 1/9, 1/5), ×4, 16 cm⁻¹, 1.7 km/s, 2.3 ps, 2.2%; branch 2 at q = (1/5, 0, 1/5), ×4, 15 cm⁻¹, 1.4 km/s, 3.2 ps, 2.2%; branch 2 at q = (1/5, 1/9, 0), ×4, 12 cm⁻¹, 1.3 km/s, 4.2 ps, 2.0%. The modes nearest Γ also stand for the longer waves that the mesh misses, so their shares, and those of the lowest frequencies, depend on the mesh. The four-phonon rates are sampled at random, so the lifetime and share of a mode that is scattered mostly that way can be far off.", "It would be 22% higher without four-phonon scattering, the same with one isotope of each element, and the same by relaxation times. Tunnelling between modes gives 87% of it, or 0.49 W/(m K), which is left out of the shares of the heat above. Our own correction for the longest sound waves, which phono3py's mesh samples poorly, gives 2% of the conductivity. In grains of 100 nm, whose walls scatter every phonon, it is 0.56 W/(m K), or 100% as much. That includes 0.49 W/(m K) of tunnelling, which was calculated again with the walls' scattering added to the modes' widths. Of the heat in those grains, tunnelling aside, half is carried below 26 cm⁻¹ and nine tenths below 86, and the lowest three branches carry 68%. With tunnelling, the conductivity within such a grain is 0.60 W/(m K) along a, 0.67 along b and 0.40 along c. Tunnelling isn't calculated again for the mean values without four-phonon scattering and with one isotope of each element, but is held at 0.49 W/(m K).", "By the fitted force constants, the lowest optical mode at Γ is 40 cm⁻¹, moving the atoms mostly along b, with 64% of its kinetic energy on Cs, 21% on Cl and 10% on O; and the lowest mode of the waves that double the cell, at q = (0, 0, 1/2), is 20 cm⁻¹, moving the atoms mostly along b, with 50% of its kinetic energy on Cs, 18% on O (11% on O2), 17% on Cr and 14% on Cl. Under 40 cm⁻¹ the fit can be off by tens of cm⁻¹, and can hide a weak instability. A mode can be low because its atoms are heavy, so these shares needn't show which atom is held most loosely.", "At 600 K its phonons are strongly damped. Heat then also shifts their frequencies, which is left out, and can change the value by a third or more. The widths and the four-phonon share may be too high, and the conductivity too low, since the crystal has stiff bonds, with phonons up to 1032 cm⁻¹, and where such bonds swing, as in a molecular ion, this method can overstate four-phonon scattering.", "A separate calculation of its harmonic spectrum, by frozen waves, found no imaginary mode at its own wavevectors."]}, "run_times": {"this_property": ["Drawing of randomly displaced supercells: 2 s on 4 vCPUs (AMD EPYC).", "r²SCAN single point, 58 runs: from 9 s (72 atoms, 4 k-points) to 36 s (120 atoms, 4 k-points) on 16 vCPUs (AMD EPYC), summing to 18 min.", "r²SCAN single point, 4 runs (72 atoms, 2 k-points): 25 to 28 s each on 4 vCPUs (AMD EPYC), summing to 1.8 min.", "r²SCAN DFPT permittivity and Born charges with their ground state (24 atoms, 24 k-points, further k-points of its own for the field's response): 19 s on 16 vCPUs (AMD EPYC).", "phono3py and FourPhonon, phonon Boltzmann transport with three-phonon scattering and randomly sampled four-phonon processes, after a fit of force constants to given forces (24 atoms, 225 three-phonon q-points): 5.0 min on 16 vCPUs (Intel Xeon).", "Together these used 6.3 vCPU-hours."]}}